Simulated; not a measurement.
{"formula": "Cd4Te3S", "space_group": "Pmm2", "property": "point defect", "of": {"defect": "N on S's site"}, "method": {"name": "r²SCAN+rVV10 supercell at one k-point, searched from several starting structures in PBEsol, corrected for its size, and set against HSE06's band edges", "program": "VASP 6.6.1, with our DFT code for the band edges and the permittivity, and pydefect 0.10.1 for the correction", "known_error": "Twenty-four acceptors' levels were 0.26 eV from measured ones on average, and mostly too deep; formation energies were 0.5 eV off for Schottky and Frenkel pairs, nearly all in halides, and a like calculation of neutral oxygen vacancies was 0.8 eV off."}, "notes": ["Charges from +3 to −1 were calculated, in a supercell of 48 atoms whose images lie 11.0 Å apart. There, at one mean-value k-point, away from Γ, VASP relaxed 17 defect structures with PBEsol, and then, with r²SCAN+rVV10, the best at each charge that the defect held. A relaxation stops, often at its first step in the second functional, once it is predicted to gain under 4 meV more in the first or 8 meV in the second, and that gain is counted. One that runs out of steps may have up to 50 meV left. The size correction (after Kumagai and Oba) uses a static permittivity of 10.3 to 10.6 by axis.", "N₂ is taken as no richer than at 1000 K and 1 bar, and all else is at 0 K.", "Only the nearest neighbours are listed, so longer bonds may be left out.", "The remaining notes are on the crystal's structure and ground state.", "Without spin–orbit coupling, a narrow gap in r²SCAN+rVV10 of a compound of Sb, Te, Hg or Tl can be too wide as well as too narrow.", "With spin–orbit coupling a gap in r²SCAN+rVV10 is usually too narrow, so it needn't be nearer the real one than the gap without."], "caution": "Some of these results are doubtful; see the notes after them.", "values": {"host_band_gap_eV": 1.35, "stable_charges": [0, -1], "transition_levels": [{"charges": "0/-1", "above_valence_band_eV": 0.04, "below_conduction_band_eV": 1.31, "kind": "shallow acceptor"}], "formation_energy_with_fermi_level_at_valence_band_top_eV": {"0": 3.25, "-1": 3.29}, "formation_energy_with_fermi_level_in_mid_gap_eV": 2.61, "growth_for_these_energies": {"favours_the_defect": "most", "chemical_potentials_from_elements_at_0_K_eV": {"N": -1.03, "S": -1.57}, "in_equilibrium_with": ["the phases into which the crystal would decompose, in its place", "elemental Cd", "N₂ gas at 1000 K and 1 bar", "solid CdS from the Materials Project"]}}, "structure": {"cell": {"a": 4.493, "b": 9.017, "c": 6.305}, "sites": [["Cd", "1a", 0, 0, 0], ["Cd", "1b", 0, 0.5, 0.0561], ["Cd", "2h", 0.5, 0.2697, 0.4989], ["Te", "1c", 0.5, 0, 0.2673], ["Te", "2g", 0, 0.2628, 0.7653], ["S", "1d", 0.5, 0.5, 0.2623]], "relaxed_in": "r²SCAN+rVV10", "starting_structure": "a calculated one, made by putting other elements into a structure from the Materials Project or the Crystallography Open Database and relaxing it with the learned potential PET-OMat"}, "ground_state": {"method": "r²SCAN+rVV10", "program": "our DFT code", "energy_above_hull_meV_per_atom": 21, "magnetic_order": "none"}, "notes_on_the_results": {"notes": ["Aligned by the mean electrostatic potential, HSE06's valence-band top lies 0.23 eV below r²SCAN+rVV10's, and its conduction-band bottom 0.20 eV above r²SCAN+rVV10's, whose gap is 0.92 eV with the supercell's settings. These values leave out spin–orbit coupling, which narrows the ground state's gap by 0.18 eV. Unless it is said below, a deep level stays put while those edges move, so its depth changes by that edge's shift.", "The level (0/−1) is shallow: no deeper state of its hole was found by a search that began in PBEsol, and a hydrogen-like model with a calculated band mass of 0.35 free-electron masses binds it by roughly 0.044 eV.", "At a charge of −1, it has 4 Cd at 2.18 Å, where S had 4 Cd at 2.56 to 2.60 Å.", "These energies put the crystal 21 meV per atom above its competing phases of other formulas, which is within the functional's error, so it is taken as level with them, which narrows the chemical potentials' range or fixes them.", "These numbers aren't settled, and are only for information. With the Fermi level at the valence-band top, the formation energy came out at 5.06 eV at a charge of +3.", "With the Fermi level at the valence-band top, the formation energy is 4.32 eV at a charge of +2 and 4.20 eV at +1. By these runs those charges are never stable, and in a larger cell the defect may not keep them.", "The remaining notes are on the crystal's structure and ground state.", "Another structure of this formula, one from Alexandria in space group Pmn2_1, lies 7 meV per atom below the crystal."]}, "run_times": {"this_property": ["Our DFT code, r²SCAN single point, 2 runs (8 atoms): 12 s (140 k-points) and 21 s (36 k-points) on 4 vCPUs (AMD EPYC).", "Our DFT code, r²SCAN single point with band energies, 4 runs (8 atoms): from 11 s (96 k-points, bands at 4 k-points) to 65 s (96 k-points, bands at 108 k-points) on 4 vCPUs, summing to 2.3 min.", "Our DFT code, HSE06 single point (8 atoms, 72 k-points): 81 s on 16 vCPUs (AMD EPYC).", "Our DFT code, r²SCAN DFPT Γ-point phonons, permittivity and Born charges with their ground state (8 atoms, 96 k-points, 350-point k-mesh for the density and further k-points of its own for the field's response): 9.9 min on 4 vCPUs (Intel Xeon Platinum 8488C).", "pydefect, finite-size charge corrections, 19 runs: 1 to 5 s each on 4 vCPUs, summing to 41 s.", "Its runs, timed or not, include those on the perfect crystal, and any on an element, but not those behind its hull of competing phases."]}}